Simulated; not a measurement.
{"formula": "Hf2FePd", "space_group": "P4/mmm", "property": "magnetic ground state among collinear orders", "method": {"name": "r²SCAN", "program": "dft", "known_error": "On metals of V to Ni other than oxides and halides in our tests, it told rightly whether a magnet has a net moment or is an antiferromagnet in 82 of 96, made strong magnets' net moments 14% too large on average, and gave moments to 13 of 22 that have no magnetic order. Its competing phases and elements may have used any of our builds. Put on one zero, their energies agreed within 0.13 meV per atom in nine of ten, but about one magnetic run in fifty ended in another state."}, "notes": ["The moments are spins alone, and a site's is that within a sphere whose radius is about 0.4 of its atom's shortest bond.", "The values with spin–orbit coupling rest on a further run, with no atom moved and the spins started along c. All the others leave it out.", "r²SCAN puts the magnetic metals Cr, Fe and Co too low in energy beside many of their compounds, so one that has been made can seem unstable, most of all where that element is among its competing phases.", "Plain r²SCAN's moments in the antiferromagnetic metals that we tested were about right where the measured ones are large, but 1 to 2 μB too high where those are about 2 μB or less. Plain r²SCAN also gives moments, small or large, to many metals that have no magnetic order."], "caution": "Some of these results are doubtful; see the notes after them.", "structure": {"cell": {"a": 3.209, "c": 6.596}, "sites": [["Hf", "2g", 0, 0, 0.2332], ["Fe", "1c", 0.5, 0.5, 0], ["Pd", "1d", 0.5, 0.5, 0.5]], "relaxed_in": "r²SCAN", "starting_structure": "a calculated one from the Alexandria database"}, "values": {"magnetic_order": "antiferromagnetic", "kind_of_order_is_decided_in_this_method": true, "net_moment_μB_per_formula_unit": 0.0, "site_moments_μB": {"Hf": [0.24, -0.24], "Fe": [1.75, -1.75]}, "with_spin_orbit": {"sizes_of_spin_moments_μB": {"Hf": 0.23, "Fe": 1.73}}, "without_it_on_the_same_k_points": {"sizes_of_spin_moments_μB": {"Hf": 0.24, "Fe": 1.73}}, "list_of_orders": [{"order": "parallel spins", "energy_meV_per_magnetic_atom": 0}, {"order": "the ground state's order (spins opposed in none of the Fe–Fe pairs at 3.23 Å, none at 4.57 Å and all at 6.51 Å)", "energy_meV_per_magnetic_atom": 1.2}, {"order": "spins opposed in 1/4 of the Fe–Fe pairs at 3.23 Å, half at 4.57 Å and none at 6.51 Å", "energy_meV_per_magnetic_atom": 72}, {"order": "spins opposed in half of the Fe–Fe pairs at 3.23 Å, all at 4.57 Å and none at 6.51 Å", "energy_meV_per_magnetic_atom": 106}, {"order": "spins opposed in all of the Fe–Fe pairs at 3.23 Å, none at 4.57 Å and none at 6.51 Å", "energy_meV_per_magnetic_atom": 192}]}, "ground_state": {"method": "r²SCAN", "program": "dft", "energy_above_hull_meV_per_atom": 44}, "notes_on_the_results": {"notes": ["By their coarse meshes of k-points, the list's energies can be several meV off.", "Spins are parallel out to 6.42 Å, and opposed in all of the Fe–Fe pairs at 6.60 Å and in none at 7.18 Å. The spins form alternating (001) layers, 6.6 Å apart.", "This is the lowest state found from 13 collinear starts. The list's distances and energies, per Fe, are from rougher runs with fewer k-points, on the structure relaxed from parallel spins. With the two compared states relaxed and with the full k-points, this state lies 4.6 meV per Fe below parallel spins. The list leaves out further states, from +127 up."]}}